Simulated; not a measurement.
{"formula": "SrMg14FeO16", "space_group": "Pmmm", "property": "lattice thermal conductivity", "of": {"temperature_K": 600}, "method": {"name": "the phonons' Boltzmann equation with three-phonon, four-phonon and isotope scattering but none by spins, and wave-like tunnelling between branches, on forces from r²SCAN+U", "program": "The DFT code, phono3py 4.13 and FourPhonon 1.3, with our own scripts for the force constants", "known_error": "In our tests near 300 K, some in PBEsol, crystals that were too anharmonic for this method or had imaginary modes came out at 0.3 to 4 times the measured value."}, "notes": ["Sr and Mg are ordered here on sites with like surroundings, over which a real sample may mix them at random. The conductivity is the ordered model's. Scattering by disorder is left out, so the disordered alloy's may be several times lower, above all where it mixes unlike masses.", "The forces are those of the antiferromagnetic state that was calculated, at 0 K. Heat that the spins carry is left out, and so is their scattering of phonons. That scattering would lower the lattice's part, above all where the spins are disordered. In our test at 300 K, MnF₂, MnO and MnTe, and NiO and Fe₂O₃ with a U, came out at 0.7 to 1.4 times their measured conductivities, but Cr₂O₃ at 3.4 times.", "An element's sites are numbered in the order in which the structure lists them.", "Wavevectors q are in the reciprocal axes of the conventional cell.", "The remaining notes are on the crystal's structure and ground state.", "In our tests on oxides, the gap in r²SCAN with a U missed measured ones by 0.5 eV on average, and was about as often too wide as too narrow.", "r²SCAN+U can choose the wrong magnetic order, or give one to a crystal that really has none."], "caution": "Some of these results are doubtful; see the notes after them.", "values": {"conductivity_W_per_m_K": null}, "structure": {"cell": {"a": 4.359, "b": 8.539, "c": 8.596}, "sites": [["Sr", "1a", 0, 0, 0], ["Mg", "1c", 0, 0, 0.5], ["Mg", "1g", 0, 0.5, 0.5], ["Mg", "2o", 0.5, 0.2597, 0], ["Mg", "2p", 0.5, 0.2519, 0.5], ["Mg", "2s", 0.5, 0, 0.26], ["Mg", "2t", 0.5, 0.5, 0.2507], ["Mg", "4u", 0, 0.2559, 0.2578], ["Fe", "1e", 0, 0.5, 0], ["O", "1b", 0.5, 0, 0], ["O", "1d", 0.5, 0, 0.5], ["O", "1f", 0.5, 0.5, 0], ["O", "1h", 0.5, 0.5, 0.5], ["O", "2m", 0, 0.2704, 0], ["O", "2n", 0, 0.2528, 0.5], ["O", "2q", 0, 0, 0.2717], ["O", "2r", 0, 0.5, 0.2621], ["O", "4v", 0.5, 0.2501, 0.2496]], "relaxed_in": "r²SCAN+U (U = 2.5 eV on Fe)", "starting_structure": "a calculated one from the Materials Project"}, "ground_state": {"method": "r²SCAN+U", "program": "dft", "energy_above_hull_meV_per_atom": 110, "magnetic_order": "antiferromagnetic"}, "notes_on_the_results": {"notes": ["The conductivity isn't settled, since at 600 K the calculated widths of its phonons are on average 12.5% of their frequencies, and we trust this perturbation theory only up to 8%. The fitted force constants give no imaginary phonon.", "The solution itself came to 2.27 W/(m K), as a mean over directions. That and the figures below may be far off, and count as no values. In our tests, crystals that were too anharmonic mostly came out at 0.4 to 0.9 times their measured conductivities, but CuI at 4 times. The force constants were fitted to the forces in 22 randomly displaced supercells, with Born charges found by perturbation theory with PBEsol+U, on the crystal as relaxed in that, with a U of 3.5 eV on Fe.", "By direction, the solution came to 1.92 W/(m K) along a, 2.71 along b and 2.18 along c.", "The heat capacity is 3.87 MJ/(m³ K). In displacements as large as classical thermal motion's, the cubic forces are 18% of the harmonic ones. The strongest bonds set that figure, which says little of a loosely held atom. Over all the modes, most of which carry little heat, the phonons' widths are on average 12.5% of their frequencies. Four-phonon collisions make 21% of the scattering of those that carry the heat.", "Half of the heat is carried by phonons below 115 cm⁻¹, and nine tenths below 446, in a spectrum that reaches 796. Half is carried by free paths of over 3.0 nm, in modes that hold 0.43% of the heat capacity. Half is carried by phonons that are faster than 4.5 km/s, and half by those that live longer than 0.64 ps. These medians follow whichever modes still carry the heat, so more scattering can raise them.", "By frequency, in steps of 100 cm⁻¹ from zero, the shares of the heat are 47, 21, 11, 8, 7 and 3%, with 3% above 600. By branch, counted from the lowest at each wavevector, the first 6 carry 7, 34, 5, 3, 9 and 2%, and the other 90 together 39%.", "These are the 8 modes with the largest shares of the heat on this mesh of 225 wavevectors, each with its number of equivalent wavevectors, its frequency, speed and lifetime, and their joint share: branch 2 at q = (0, 1/5, 0), ×2, 44 cm⁻¹, 5.4 km/s, 26 ps, 14.8%; branch 2 at q = (0, 1/5, 1/5), ×4, 61 cm⁻¹, 5.3 km/s, 12 ps, 11.3%; branch 1 at q = (0, 0, 1/5), ×2, 43 cm⁻¹, 5.4 km/s, 11 ps, 6.2%; branch 5 at q = (1/9, 1/5, 1/5), ×8, 126 cm⁻¹, 8.4 km/s, 0.79 ps, 3.5%; branch 5 at q = (1/9, 0, 1/5), ×4, 99 cm⁻¹, 8.2 km/s, 0.85 ps, 2.0%; branch 2 at q = (0, 0, 2/5), ×2, 82 cm⁻¹, 4.5 km/s, 5.8 ps, 1.7%; branch 2 at q = (0, 2/5, 0), ×2, 83 cm⁻¹, 4.5 km/s, 5.4 ps, 1.6%; branch 4 at q = (0, 1/5, 0), ×2, 68 cm⁻¹, 8.4 km/s, 0.94 ps, 1.3%. The modes nearest Γ also stand for the longer waves that the mesh misses, so their shares, and those of the lowest frequencies, depend on the mesh. The four-phonon rates are sampled at random, so the lifetime and share of a mode that is scattered mostly that way can be far off.", "It would be 20% higher without four-phonon scattering, the same with one isotope of each element, and the same by relaxation times, which treat every collision as resisting the flow. Tunnelling between modes gives 54% of it, or 1.2 W/(m K), which is left out of the shares of the heat above. Our own correction for the longest sound waves, which phono3py's mesh samples poorly, gives 7% of the conductivity. In grains of 100 nm, whose walls scatter every phonon, it is 2.06 W/(m K), or 91% as much. That includes 1.2 W/(m K) of tunnelling, which was calculated again with the walls' scattering added to the modes' widths. Of the heat in those grains, tunnelling aside, half is carried below 148 cm⁻¹ and nine tenths below 468, and the lowest three branches carry 34%. With tunnelling, the conductivity within such a grain is 1.91 W/(m K) along a, 2.30 along b and 1.99 along c. Tunnelling isn't calculated again for the mean values without four-phonon scattering and with one isotope of each element, but is held at 1.2 W/(m K).", "By the fitted force constants, the lowest optical mode at Γ is 44 cm⁻¹, moving the atoms mostly along c, with 51% of its kinetic energy on O (41% on O1), 31% on Sr and 16% on Mg; and the lowest mode of the waves that double the cell, at q = (0, 1/2, 0), is 41 cm⁻¹, moving the atoms mostly along c, with 41% of its kinetic energy on Sr, 38% on O (28% on O1) and 21% on Mg. A mode can be low because its atoms are heavy, so these shares needn't show which atom is held most loosely.", "At 600 K its phonons are strongly damped. Heat then also shifts their frequencies, which is left out, and can change the value by a third or more. This cell is nearly made up of copies of a smaller one, whose branches it folds together, so tunnelling's share isn't settled. In our test, on structures that a learned potential relaxed and with its forces, practically pure MgO, Si and AlN in cells of 16 to 64 atoms got 11 to 25% less conductivity than in their own cells, and up to 22% of it counted as tunnelling, against under 1%.", "A separate calculation of its harmonic spectrum, by frozen waves, found no imaginary mode at its own wavevectors.", "The remaining notes are on the crystal's structure and ground state.", "The lowest calculated mixture of competing phases rests on the fitted energy of Fe, with which that metal's compounds are usually off by 0.1 eV for each of its atoms, and seldom by over 0.3. Alloys and other metal-rich compounds of Fe are left out in r²SCAN+U, and one of them might lower the mixture."]}, "run_times": {"this_property": ["Drawing of randomly displaced supercells: 6 s on 4 vCPUs (Intel Xeon).", "r²SCAN+U single point, 26 runs (spin-polarised): from 69 s (320 atoms, 1 k-point) to 11 min (320 atoms, 4 k-points) on 16 vCPUs, summing to 1.8 h.", "PBEsol+U single point, 3 runs (64 atoms, spin-polarised): from 15 s (3×3×3 k-mesh) to 31 s (81 k-points) on 16 vCPUs (Intel Xeon), summing to 62 s.", "PBEsol+U search for the lowest filling of the orbitals (64 atoms, 9 k-points, spin-polarised, light settings): 80 s on 16 vCPUs (Intel Xeon).", "PBEsol+U relaxation (64 atoms, 3×3×3 k-mesh, spin-polarised, 5 steps): 26 s on 16 vCPUs (Intel Xeon).", "PBEsol+U single point with band energies, 2 runs (64 atoms, 81 k-points, spin-polarised): 39 s (bands at 33 k-points) and 40 s (bands at 8 k-points) on 16 vCPUs.", "PBEsol+U DFPT permittivity and Born charges with their ground state (64 atoms, 3×3×3 k-mesh, further k-points of its own for the field's response, spin-polarised): 8.8 min on 16 vCPUs (AMD EPYC).", "phono3py and FourPhonon, phonon Boltzmann transport with three-phonon scattering and randomly sampled four-phonon processes, after a fit of force constants to given forces (32 atoms, 225 three-phonon q-points): 6.1 min on 16 vCPUs (AMD EPYC).", "Together these used 34 vCPU-hours."]}}